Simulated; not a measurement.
{"formula": "MnTi2S6", "space_group": "C2/m", "property": "Bader charges", "method": {"name": "r²SCAN+rVV10, with Bader's analysis of the density", "program": "our DFT code", "known_error": "In our tests on over 100 crystals, our DFT code's and VASP's mean charges of an element differed by 0.01 e in the median, and by about 0.3 e at most, in perchlorates, where our DFT code's match a calculation with all the electrons."}, "notes": ["Sites are numbered by element in the order of the structure's list, and are given only where an element's atoms differ by 0.05 e or more.", "A Bader charge is not an oxidation state: in a salt it's usually smaller, and in an alloy it also counts how the atoms share the space.", "Our own script averages the atoms' charges, and gives any maximum of the density on a bond between two like atoms of a non-metal or metalloid to those atoms.", "The remaining notes are on the crystal's structure and ground state.", "r²SCAN+rVV10 can choose the wrong magnetic order, or give one to a crystal that really has none."], "caution": "The crystal's structure or ground state is in some doubt; see the notes after the results.", "values": {"mean_charges_e": {"Mn": 1.33, "Ti": 1.86, "S": -0.84}, "charges_of_unlike_sites_e": {"S1": -0.84, "S2": -0.94, "S3": -0.75}, "mean_basin_volumes_Å3": {"Mn": 8.9, "Ti": 8.6, "S": 24.8}}, "structure": {"cell": {"a": 15.184, "b": 3.392, "c": 7.105, "beta": 107.03}, "sites": [["Mn", "2a", 0, 0, 0], ["Ti", "4i", 0.3335, 0, 0.6687], ["S", "4i", 0.1615, 0, 0.0872], ["S", "4i", 0.1671, 0, 0.5748], ["S", "4i", 0.4999, 0, 0.771]], "relaxed_in": "r²SCAN+rVV10", "starting_structure": "a calculated one from the Alexandria database"}, "ground_state": {"method": "r²SCAN+rVV10", "program": "our DFT code", "energy_above_hull_meV_per_atom": 23, "magnetic_order": "antiferromagnetic"}, "repeats": [{"of": "Bader's analysis", "report": ["The program critic2 divided VASP's r²SCAN+rVV10 density of our DFT code's structure among the atoms by Bader's method.", "Bader charges, in e, as each element's mean: Mn +1.32, Ti +1.85 and S −0.84.", "Where an element's atoms differ, their charges by site are: S1 −0.83, S2 −0.93 and S3 −0.75."]}], "notes_on_the_results": {"notes": ["The remaining notes are on the crystal's structure and ground state.", "Calculated moments can open a gap as narrow as this crystal's in one that is really a metal, as r²SCAN's do in TaSe₂, though a real gap may also be wider."]}, "run_times": {"this_property": ["Our DFT code, r²SCAN+rVV10 single point with Bader charges (18 atoms, 320 k-points, spin-polarised): 49 s on 16 vCPUs (AMD EPYC)."]}}